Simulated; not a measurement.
{"formula": "C8H15F6N2P", "space_group": "P2_1/m", "property": "Bader charges", "method": {"name": "r²SCAN+rVV10, with Bader's analysis of the density", "program": "our DFT code", "known_error": "In our tests on over 100 crystals, our DFT code's and VASP's mean charges of an element differed by 0.01 e in the median, and by about 0.3 e at most, in perchlorates, where our DFT code's match a calculation with all the electrons."}, "notes": ["Sites are numbered by element in the order of the structure's list, and are given only where an element's atoms differ by 0.05 e or more.", "A Bader charge is not an oxidation state: in a salt it's usually smaller, and in an alloy it also counts how the atoms share the space.", "Our own script averages the atoms' charges, and gives any maximum of the density on a bond between two like atoms of a non-metal or metalloid to those atoms.", "The remaining notes are on the crystal's structure and ground state.", "In a crystal of molecules, the gap in r²SCAN+rVV10 was typically 35 to 45% narrower than by G₀W₀ in our tests."], "structure": {"cell": {"a": 7.916, "b": 8.273, "c": 8.987, "beta": 104.5}, "sites": [["C", "2e", -0.0022, 0.25, 0.3479], ["C", "2e", 0.188, 0.25, 0.4378], ["C", "2e", 0.2406, 0.25, 0.1725], ["C", "2e", 0.3674, 0.25, 0.9474], ["C", "2e", 0.478, 0.25, 0.3623], ["C", "2e", 0.5276, 0.25, 0.228], ["C", "4f", 0.2308, 0.0987, 0.5368], ["H", "2e", 0.1068, 0.25, 0.1073], ["H", "2e", 0.2308, 0.25, 0.8855], ["H", "2e", 0.5553, 0.25, 0.4794], ["H", "2e", 0.6541, 0.25, 0.204], ["H", "2e", 0.9176, 0.25, 0.43], ["H", "4f", 0.0335, 0.6425, 0.7243], ["H", "4f", 0.1488, 0.0975, 0.6181], ["H", "4f", 0.2046, -0.0099, 0.4665], ["H", "4f", 0.3671, 0.098, 0.6022], ["H", "4f", 0.4326, 0.1431, 0.9181], ["P", "2e", 0.8084, 0.25, 0.8229], ["N", "2e", 0.2985, 0.25, 0.3252], ["N", "2e", 0.3772, 0.25, 0.1114], ["F", "2e", 0.8333, 0.25, 0.6489], ["F", "2e", 0.7841, 0.25, -0.0038], ["F", "4f", 0.0435, 0.6118, 0.1307], ["F", "4f", 0.34, 0.6118, 0.2258]], "relaxed_in": "r²SCAN+rVV10", "starting_structure": "a measured one from the Crystallography Open Database"}, "values": {"mean_charges_e": {"C": 0.31, "H": 0.07, "P": 4.0, "N": -1.32, "F": -0.83}, "charges_of_unlike_sites_e": {"C1": -0.04, "C2": 0.36, "C3": 1.12, "C4": 0.32, "C5": 0.41, "C6": 0.41, "C7": -0.03, "H1": 0.21, "H2": 0.1, "H3": 0.16, "H4": 0.15, "H5": 0.05, "H6": 0.03, "H7": 0.03, "H8": 0.05, "H9": 0.03, "H10": 0.08}, "mean_basin_volumes_Å3": {"C": 9.3, "H": 6.1, "P": 2.1, "N": 11.0, "F": 14.6}}, "ground_state": {"method": "r²SCAN+rVV10", "program": "our DFT code", "energy_above_hull_meV_per_atom": 101, "magnetic_order": "none"}, "notes_on_the_results": {"notes": ["The basins leave out 2% of the cell, where the density is under 0.001 electrons per bohr³.", "The remaining notes are on the crystal's structure and ground state.", "Its volume ends 7% smaller than in the measured structure from which it began. The calculation leaves out thermal and zero-point expansion."]}, "run_times": {"this_property": ["Our DFT code, r²SCAN+rVV10 single point with Bader charges (64 atoms, 72 k-points): 56 s on 16 vCPUs (AMD EPYC)."]}}